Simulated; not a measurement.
{"formula": "TaMo6", "space_group": "I4/mmm", "property": "Bader charges", "method": {"name": "r²SCAN, with Bader's analysis of the density", "program": "our DFT code", "known_error": "In our tests on over 100 crystals, our DFT code's and VASP's mean charges of an element differed by 0.01 e in the median, and by about 0.3 e at most, in perchlorates, where our DFT code's match a calculation with all the electrons."}, "notes": ["Sites are numbered by element in the order of the structure's list, and are given only where an element's atoms differ by 0.05 e or more.", "A Bader charge is not an oxidation state: in a salt it's usually smaller, and in an alloy it also counts how the atoms share the space.", "Our own script averages the atoms' charges, and gives any maximum of the density on a bond between two like atoms of a non-metal or metalloid to those atoms.", "Electrons between the atoms, as in an electride, count as an atom's unless the density has a maximum there.", "The values leave out spin–orbit coupling."], "structure": {"cell": {"a": 3.165, "c": 22.262}, "sites": [["Ta", "2a", 0, 0, 0], ["Mo", "4e", 0, 0, 0.1432], ["Mo", "4e", 0, 0, 0.2846], ["Mo", "4e", 0, 0, 0.4257]], "relaxed_in": "r²SCAN", "starting_structure": "a calculated one from the Alexandria database"}, "values": {"mean_charges_e": {"Ta": 0.61, "Mo": -0.1}, "charges_of_unlike_sites_e": {"Mo1": 0.01, "Mo2": -0.01, "Mo3": -0.3}, "mean_basin_volumes_Å3": {"Ta": 15.2, "Mo": 16.1}}, "ground_state": {"method": "r²SCAN", "program": "our DFT code", "energy_above_hull_meV_per_atom": 0, "magnetic_order": "none"}, "run_times": {"this_property": ["Our DFT code, r²SCAN single point with Bader charges (7 atoms, 1,024 k-points): 30 s on 4 vCPUs (AMD EPYC)."]}}